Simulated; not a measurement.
{"formula": "Li3NbO4", "space_group": "I-43m", "property": "point defect", "of": {"defect": "W on Nb's site"}, "method": {"name": "r²SCAN supercell at one k-point, searched from several starting structures in PBEsol, relaxed in VASP, given its energies by single points in our DFT code, corrected for its size, and set against HSE06's band edges, with VASP's changes of energy in a larger supercell of 256 atoms", "program": "VASP 6.6.1 for the supercells' structures, with our DFT code for their energies, our DFT code for the band edges and the permittivity, and pydefect 0.10.1 for the correction", "known_error": "Twenty donors' levels were 0.15 eV from measured ones on average, but the seven deeper than 0.1 eV were 0.4 off and the worst 1.4; formation energies were 0.5 eV off for Schottky and Frenkel pairs, nearly all in halides, and a like calculation of neutral oxygen vacancies was 0.8 eV off; those tests had no larger supercell. All those tests but the oxygen vacancies' had VASP's energies for the supercells, and not our DFT code's. The cells weren't relaxed again in our DFT code, which would usually change the energies only slightly. A capture's relaxation and emission peak are more sensitive to that."}, "notes": ["Where W has a partly filled d or f shell, its levels are less sure, since r²SCAN misplaces such a shell.", "Spin–orbit coupling is left out, though it is strong in the 5d shell of W, so any level or spin that involves that shell is less sure.", "The remaining notes are on the crystal's structure and ground state.", "In a wide-gap oxide of Ti, V, Nb, Ta, Mo or W, the gap in r²SCAN is typically 0 to 15% below the measured edge of absorption, by our tests."], "caution": "Some of these results are doubtful; see the notes after them.", "values": {"host_band_gap_eV": 5.51, "stable_charges": [1, 0, -1], "transition_levels": [{"charges": "+1/0", "above_valence_band_eV": 4.54, "below_conduction_band_eV": 0.97}, {"charges": "0/-1", "above_valence_band_eV": 4.93, "below_conduction_band_eV": 0.59}], "formation_energy_with_fermi_level_at_valence_band_top_eV": {"+1": -3.64, "0": 0.9, "-1": 5.83}, "formation_energy_with_fermi_level_in_mid_gap_eV": -0.88, "growth_for_these_energies": {"favours_the_defect": "most", "chemical_potentials_from_elements_at_0_K_eV": {"W": 0.0, "Nb": -2.24}, "in_equilibrium_with": ["elemental W", "solid Li₄WO₅ (structure by analogy)", "solid Li₂WO₄ from the Materials Project"]}, "unpaired_electrons": {"+1": 0, "0": 1, "-1": 0}, "capture_of_a_carrier": {"charge_before": 0, "captures": "hole", "zero_phonon_line_eV": 4.54, "relaxation_energy_eV": 1.11, "mean_phonon_energy_meV": 79, "huang_rhys_factor": 14.1, "classical_barrier_to_nonradiative_capture_eV": 2.65, "emission_peak_if_radiative_eV": 3.43, "emission_width_at_300_K_eV": 0.73}}, "structure": {"cell": {"a": 8.397}, "sites": [["Li", "24g", 0.1211, 0.1211, 0.3937], ["Nb", "8c", 0.3594, 0.3594, 0.3594], ["O", "8c", 0.1134, 0.1134, 0.1134], ["O", "24g", 0.123, 0.123, 0.6372]], "relaxed_in": "r²SCAN", "starting_structure": "a measured one from the Crystallography Open Database"}, "ground_state": {"method": "r²SCAN", "program": "our DFT code", "energy_above_hull_meV_per_atom": 0, "magnetic_order": "none"}, "notes_on_the_results": {"notes": ["Charges from +1 to −1 were calculated, in a supercell of 128 atoms whose images lie 11.9 Å apart. There, at one mean-value k-point, away from Γ, VASP relaxed 13 defect structures with PBEsol, and then, with r²SCAN, the best at each charge that the defect held. A relaxation stops, often at its first step in the second functional, once it is predicted to gain under 4 meV more in the first or 8 meV in the second, and that gain is counted. One that runs out of steps may have up to 50 meV left. The size correction (after Kumagai and Oba) uses a static permittivity of 17.3.", "Aligned by the mean electrostatic potential, HSE06's valence-band top lies 0.73 eV below r²SCAN's, and its conduction-band bottom 0.32 eV above r²SCAN's, whose gap is 4.47 eV with the supercell's settings. Unless it is said below, a deep level stays put while those edges move, so its depth changes by that edge's shift.", "The formation energies and levels are from single points in our DFT code with r²SCAN, at the same k-point, on the structures that VASP relaxed: the perfect cell's and the defect's at charges of +1, 0 and −1. The elements' energies are our DFT code's too, as the chemical potentials are. The structures, the spins, the orbitals that decide which states count, the changes in the larger supercell and the relaxation that follows a capture are VASP's. So are r²SCAN's own gap and band edges above, and the energy by which the perfect crystal traps a carrier, which therefore compares only roughly with the energies here.", "With r²SCAN, VASP also relaxed the states that are stable or nearly so in a larger supercell, of 256 atoms whose images lie 14.5 Å apart, and corrected them likewise. That changed their energies by 0.00 eV at +1, −0.01 eV at 0 and +0.02 eV at −1. The results include those changes, while the structures, the relaxation that follows a capture and any other state's energy are the first cell's. Counting from the valence-band top, the first cell alone gave (+1/0) at 4.55 eV; (0/−1) at 4.90 eV.", "At a charge of +1, it has 6 O at 1.82 to 2.06 Å, where Nb had 6 O at 1.88 to 2.16 Å. At a charge of 0, with one unpaired electron and 70% of the atoms' spin on one W, it has 6 O at 1.83 to 2.12 Å, where Nb had 6 O at 1.88 to 2.16 Å. At a charge of −1, it has 6 O at 1.82 to 2.11 Å, where Nb had 6 O at 1.88 to 2.16 Å, and lies 0.3 Å off the site.", "At a charge of 0 the defect can capture a hole from the valence-band top, which frees 4.54 eV. The atoms then move, by 1.8 amu^½ Å in mass-weighted distance, and give 1.11 eV to phonons, so the emission peaks at 3.43 eV. Of that relaxation, 0.40 eV is the correction for the cell's size, mostly for the ions' polarisation beyond it. The motion and its forces are only those within the cell. By the forces that set off that motion, the phonons' mean energy is 79 meV, and so the Huang–Rhys factor is 14. That makes the band 0.70 eV wide at half its height in the cold, and 0.73 eV at 300 K. The two states' parabolas cross 2.7 eV up, which is the classical barrier to capture without light. Any error in HSE06's gap passes into these energies. Stiff modes rule the phonons' mean energy, so the Huang–Rhys factor is a lower bound. This isn't the light of a transition within W's own d or f shells, which wasn't calculated. The hole is taken from its band's edge, though by this method it first traps itself in this crystal, by 0.74 eV, which would lower the zero-phonon line by as much. In our tests in GaN, this method's emission peaks were 0.15 to 0.9 eV too low.", "O₂ is taken as no richer than at 1000 K and 1 bar, and all else is at 0 K. With the Fermi level less than 3.64 eV above the valence-band top its energy is below zero, so it would form until it had pushed the Fermi level back.", "By this method, the last electron at a charge of −1 is bound hardly more deeply, if at all, than one that traps itself in the perfect crystal, which gains 0.64 eV with its self-interaction avoided. So it may belong or pass to the host, and that charge may not be stable. Each charge's spin was chosen at a k-point that splits degenerate levels, and in PBEsol unless another came close there, so a higher one may be the true one. Only the nearest neighbours are listed, so longer bonds may be left out. In such a compound of Nb, HSE06's gap may be too wide as well as too narrow, and the levels' depths err with it. The edges' error also passes into the formation energies of charged states, and of those with a shallow or localised carrier."]}, "run_times": {"this_property": ["Our DFT code, r²SCAN single point, 5 runs: from 11 s (32 atoms, 32 k-points) to 1.8 min (128 atoms, 1 k-point, spin-polarised) on 4 vCPUs, summing to 4.2 min.", "Our DFT code, HSE06 single point with band energies (32 atoms, 3×3×3 k-mesh, bands at 3 k-points): 59 s on 16 vCPUs (AMD EPYC).", "Our DFT code, r²SCAN single point with band energies (32 atoms, 4×4×4 k-mesh, bands at 4 k-points): 7 s on 4 vCPUs (AMD EPYC).", "Our DFT code, r²SCAN DFPT Γ-point phonons, permittivity and Born charges with their ground state (32 atoms, 32 k-points, further k-points of its own for the field's response): 29 s on 16 vCPUs (AMD EPYC).", "pydefect, finite-size charge corrections, 16 runs: 2 to 4 s each on 4 vCPUs (AMD EPYC), summing to 38 s.", "Its runs, timed or not, include those on the perfect crystal, and any on an element, but not those behind its hull of competing phases."]}}